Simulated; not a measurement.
{"formula": "K3La2BiS6", "space_group": "C2/m", "property": "band gap under pressure", "method": {"name": "r²SCAN+rVV10, from cells of slightly less and more volume with the shape and atoms relaxed, at 0 K", "program": "dft", "known_error": "In our tests of r²SCAN on nine mostly stiff crystals without moments, the gap's dE/d ln V was on average 1.0 eV from the measured one and its dE/dP 7 meV per GPa, though a soft crystal's error per GPa can be many times that."}, "notes": ["The slopes leave out spin–orbit coupling, which can change them.", "The remaining notes are on the crystal's structure and ground state.", "Without spin–orbit coupling, the gap in r²SCAN+rVV10 of a compound of Pb, Bi or Po can be far wider than the real one, as it is in PbTe and Bi₂Te₃.", "With spin–orbit coupling a gap in r²SCAN+rVV10 is usually too narrow, so it needn't be nearer the real one than the gap without."], "values": {"gap_slope_with_pressure_meV_per_GPa": -46.7, "gap_slope_with_log_volume_eV": 1.99, "least_direct_gap_slope_with_log_volume_eV": 1.69, "hydrostatic_bulk_modulus_GPa": 42.5}, "structure": {"cell": {"a": 7.305, "b": 12.651, "c": 7.673, "beta": 108.49}, "sites": [["K", "2a", 0, 0, 0], ["K", "4g", 0, 0.3346, 0], ["La", "4h", 0, 0.1668, 0.5], ["Bi", "2d", 0, 0.5, 0.5], ["S", "4i", 0.2418, 0, 0.7124], ["S", "8j", 0.2355, 0.3355, 0.7131]], "relaxed_in": "r²SCAN+rVV10", "starting_structure": "a calculated one from the Alexandria database"}, "ground_state": {"method": "r²SCAN+rVV10", "program": "dft", "energy_above_hull_meV_per_atom": 0, "band_gap_eV": 3.12, "band_gap_with_spin_orbit_eV": 2.74, "magnetic_order": "none"}, "notes_on_the_results": {"notes": ["With 2% less and more volume (steps of 0.02 in ln V), and the shape and atoms relaxed, the pressure changes by +0.89 and −0.81 GPa, which is a bulk modulus of 42.5 GPa. Each 1% of volume changes a by 0.26%, b by 0.27% and c by 0.45%, and the angles too.", "The r²SCAN+rVV10 gap changes by −41 meV when squeezed and by +38 meV when stretched, so dE/d ln V is 1.99 eV and dE/dP is −46.7 meV per GPa.", "The least direct gap changes by −36 meV when squeezed and by +32 meV when stretched, so its dE/d ln V is 1.69 eV and its dE/dP is −39.7 meV per GPa."]}, "run_times": {"this_property": ["r²SCAN+rVV10 relaxation in a fixed cell, 7 runs (12 atoms, 5×5×5 k-mesh): from 8 s (3 steps) to 32 s (4 steps) on 16 vCPUs, summing to 2.0 min.", "r²SCAN+rVV10 single point with band energies, 3 runs (12 atoms, bands at 60 k-points): from 7 s to 10 s (both of those: 30 k-points) on 16 vCPUs (Intel Xeon), summing to 26 s.", "Together these used 39 vCPU-minutes."]}}